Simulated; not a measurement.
{"formula": "Y7C2NI12", "space_group": "P-1", "property": "spin–orbit splittings at the band edges", "method": {"name": "r²SCAN with spin–orbit coupling", "program": "dft", "known_error": "In our tests on 11 semiconductors with no atom heavier than tellurium, r²SCAN's split-off energies were typically 5% under the measured ones (in Carrier and Wei, arXiv:cond-mat/0403409), while its gaps are usually too narrow, and its spin splittings have had only one test against measurement (Sakano et al., arXiv:1205.3005)."}, "notes": ["The bands, and so the gap, were made self-consistent with spin–orbit coupling, with no atom moved.", "The crystal has an inversion, which with time reversal keeps every level twofold, so no band's spins are split.", "Coordinates of k are in the reciprocal axes of the conventional cell.", "The remaining notes are on the crystal's structure and ground state.", "The gap of a halide in r²SCAN+rVV10 is typically 25 to 35% too narrow, by our tests."], "values": {"r²SCAN_gap_without_the_coupling_eV": 1.24, "r²SCAN_gap_with_the_coupling_eV": 1.23, "valence_top_at": "zone-boundary point k = (0.5, 0, 0)", "conduction_bottom_at": "zone-boundary point k = (0.5, 0, −0.5)", "valence_spin_splitting_meV": 0, "valence_spin_splitting_coefficient_α_eV_Å": 0, "conduction_spin_splitting_meV": 0, "conduction_spin_splitting_coefficient_α_eV_Å": 0}, "structure": {"cell": {"a": 9.733, "b": 10.329, "c": 16.775, "alpha": 101.3, "beta": 92.84, "gamma": 112.81}, "sites": [["Y", "2i", 0.0188, 0.43, 0.1793], ["Y", "2i", 0.0492, 0.25, 0.6906], ["Y", "2i", 0.1432, 0.4516, 0.9802], ["Y", "2i", 0.1617, 0.5415, 0.3874], ["Y", "2i", 0.2198, 0.761, 0.1495], ["Y", "2i", 0.3702, 0.8876, 0.357], ["Y", "2i", 0.439, 0.568, 0.2358], ["C", "2i", 0.1365, 0.6808, 0.2843], ["C", "2i", 0.2566, 0.6384, 0.2662], ["N", "2i", 0.0593, 0.5487, 0.0842], ["I", "2i", 0.0449, 0.139, 0.8509], ["I", "2i", 0.0655, 0.7549, 0.6963], ["I", "2i", 0.112, 0.3993, 0.5489], ["I", "2i", 0.1602, 0.0322, 0.4136], ["I", "2i", 0.2064, 0.8255, 0.9692], ["I", "2i", 0.2296, 0.2862, 0.109], ["I", "2i", 0.2913, 0.5344, 0.8123], ["I", "2i", 0.3222, 0.1498, 0.662], ["I", "2i", 0.3756, 0.8016, 0.5208], ["I", "2i", 0.4093, 0.4267, 0.376], ["I", "2i", 0.4553, 0.0636, 0.2307], ["I", "2i", 0.4767, 0.6825, 0.0745]], "relaxed_in": "r²SCAN+rVV10", "starting_structure": "a measured one from the Crystallography Open Database"}, "ground_state": {"method": "r²SCAN+rVV10", "program": "dft", "energy_above_hull_meV_per_atom": 0, "magnetic_order": "none"}, "notes_on_the_results": {"notes": ["Without the coupling, neither edge is a threefold level that lies clear of the other bands, so no split-off energy is given."]}, "run_times": {"this_property": ["r²SCAN single point, 2 runs (44 atoms): 15 s (8 k-points) and 32 s (32 k-points) on 16 vCPUs (AMD EPYC).", "r²SCAN single point with band energies, 2 runs (44 atoms, 8 k-points): 81 s (bands at 41 k-points) and 1.8 min (bands at 61 k-points) on 16 vCPUs (Intel Xeon).", "r²SCAN+SOC single point with band energies (44 atoms, 8 k-points, with a search for the band edges over many further k-points): 91 s on 16 vCPUs (AMD EPYC).", "Together these used 86 vCPU-minutes."]}}